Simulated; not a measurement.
{"formula": "Na3MoF6", "space_group": "P2_1/c", "property": "Bader charges", "method": {"name": "r²SCAN+U (U = 2.7 eV on Mo), with Bader's analysis of the density", "program": "our DFT code", "known_error": "In our tests on over 100 crystals, our DFT code's and VASP's mean charges of an element differed by 0.01 e in the median, and by about 0.3 e at most, in perchlorates, where our DFT code's match a calculation with all the electrons."}, "notes": ["A Bader charge is not an oxidation state: in a salt it's usually smaller, and in an alloy it also counts how the atoms share the space.", "Our own script averages the atoms' charges, and gives any maximum of the density on a bond between two like atoms of a non-metal or metalloid to those atoms.", "The remaining notes are on the crystal's structure and ground state.", "The gap in r²SCAN+U may be too narrow, but a U on Mo or W can also open a gap in a crystal that is really a metal.", "r²SCAN+U can choose the wrong magnetic order, or give one to a crystal that really has none."], "caution": "The crystal's structure or ground state is in some doubt; see the notes after the results.", "values": {"mean_charges_e": {"Na": 0.91, "Mo": 2.14, "F": -0.81}, "mean_basin_volumes_Å3": {"Na": 8.2, "Mo": 12.7, "F": 15.6}}, "structure": {"cell": {"a": 5.575, "b": 5.822, "c": 9.706, "beta": 123.6}, "sites": [["Na", "2a", 0, 0, 0], ["Na", "4e", 0.2198, 0.061, 0.7396], ["Mo", "2d", 0.5, 0, 0.5], ["F", "4e", 0.1386, 0.1807, 0.4422], ["F", "4e", 0.2421, 0.7101, 0.4181], ["F", "4e", 0.3978, 0.0721, 0.2645]], "relaxed_in": "r²SCAN+U (U = 2.7 eV on Mo)", "starting_structure": "a calculated one from the Alexandria database"}, "ground_state": {"method": "r²SCAN+U", "program": "our DFT code", "energy_above_hull_meV_per_atom": 0, "magnetic_order": "ferromagnetic", "kind_of_order_is_decided_in_this_method": false}, "notes_on_the_results": {"notes": ["The remaining notes are on the crystal's structure and ground state.", "Learned potentials relaxed some other structures of this formula and put them higher, and DFT didn't calculate them, so one may still be lower.", "The magnetic order is undecided, since the lowest states are too close to rank with confidence.", "The gap depends on the order: in r²SCAN+U and on the same k-points, another state, with opposed spins and no net moment, has a gap that is 0.15 eV wider."]}, "run_times": {"this_property": ["Our DFT code, r²SCAN+U single point with Bader charges (20 atoms, 160 k-points, spin-polarised): 34 s on 16 vCPUs (AMD EPYC)."]}}